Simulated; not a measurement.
{"formula": "C16H4N2S2F6", "space_group": "P-1", "property": "refractive index and optical absorption", "method": {"name": "r²SCAN+rVV10 by independent particles, moved to HSE06's gap, without excitons, local fields, phonons or spin–orbit coupling", "program": "dft", "known_error": "In our tests on three crystals of molecules or rare-gas atoms the refractive index was 6 to 9% too high, partly because their relaxed cells are denser than the measured ones."}, "notes": ["Local fields, which are strong in a molecule or a molecular ion, would lower the index most along its bonds, and can halve the birefringence.", "The onsets rest on HSE06's gap, which is too narrow in such crystals, and leave out excitons, which lower a real edge and so take back much of that error, or reverse it. In our two tests, that gap lay 0.3 and 0.4 eV above the measured edge of absorption.", "Coordinates of k are in the reciprocal axes of the conventional cell.", "The remaining notes are on the crystal's structure and ground state.", "In a crystal of molecules, the gap in r²SCAN+rVV10 was typically 35 to 45% narrower than by G₀W₀ in our tests."], "structure": {"cell": {"a": 3.689, "b": 6.011, "c": 15.706, "alpha": 91.57, "beta": 96.09, "gamma": 94.86}, "sites": [["C", "2i", 0.0582, 0.1108, 0.4932], ["C", "2i", 0.2207, 0.9684, 0.6341], ["C", "2i", 0.255, 0.7226, 0.757], ["C", "2i", 0.3248, 0.9467, 0.1377], ["C", "2i", 0.3494, 0.9304, 0.7227], ["C", "2i", 0.3668, 0.6838, 0.8411], ["C", "2i", 0.4235, 0.1528, 0.1065], ["C", "2i", 0.4401, 0.9107, 0.2224], ["H", "2i", 0.0919, 0.5945, 0.7167], ["H", "2i", 0.1638, 0.8179, 0.0975], ["N", "2i", 0.0305, 0.8096, 0.5845], ["S", "2i", 0.2966, 0.2273, 0.586], ["F", "2i", 0.2737, 0.4873, 0.875], ["F", "2i", 0.3173, 0.1987, 0.0252], ["F", "2i", 0.3401, 0.71, 0.2529]], "relaxed_in": "r²SCAN+rVV10", "starting_structure": "a measured one from the Crystallography Open Database"}, "values": {"refractive_index_at_long_wavelengths": 1.97, "electronic_permittivity": 4.03, "refractive_index_at_589_nm": 2.16, "refractive_index_at_589_nm_by_polarisation": {"at 28° from a": 1.55, "at 28° from b": 2.05, "at 23° from c": 2.87}, "birefringence_at_long_wavelengths": 0.904, "birefringence_at_589_nm": 1.318, "abbe_number": 4.7, "onset_of_direct_absorption_at_1_per_μm_eV": 3.0, "onset_above_band_gap_eV": 0.05, "onset_of_direct_absorption_at_10_per_μm_eV": 3.0, "direct_absorption_at_589_nm_per_μm": 0, "efficiency_of_an_ideal_solar_cell_0.5_μm_thick_by_direct_absorption_percent": 3.0}, "ground_state": {"method": "r²SCAN+rVV10", "program": "dft", "energy_above_hull_meV_per_atom": 302, "magnetic_order": "none"}, "notes_on_the_results": {"notes": ["Every transition is moved up by 0.58 eV, which makes the least direct gap 3.00 eV, as in HSE06. The band gap in HSE06 is 2.94 eV, and without phonons nothing is absorbed between the two.", "The transition across r²SCAN+rVV10's least direct gap, at the zone-boundary point k = (0, 0.5, −0.5), is allowed: its Kane energy 2|p|²/m is 2.37 eV, as a mean over polarisations.", "Some polarisation reaches 1 per μm at 3.00 eV, but from 3.36 to 3.82 eV none does, and only at 4.34 eV do they all. The first polarisation lies at 34° from c and the last at 31° from a, 46° apart. In between, the strongest absorption falls back to 0.00 per μm, at 3.45 eV.", "Up to 10 eV, the mean ε₂, smoothed by 0.1 eV, has 6 peaks, of which the lowest in energy and the most prominent are 13 at 3.1 eV, 2.6 at 4.4 eV, 3.2 at 6.5 eV and 2.2 at 8.4 eV.", "The mean indices, the absorption, its onsets and the efficiency are from n and k averaged over the three principal polarisations, whose permittivities are the eigenvalues of the complex tensor. The electronic permittivity is the mean of those eigenvalues in the static limit, and so needn't be the mean index squared.", "Sunlight (AM1.5G) offers 2.2 mA/cm² above the band gap of 2.94 eV, of which a film 500 nm thick on a mirror, with no reflection at its front, absorbs 1.2 by direct transitions. With only the radiative loss of a perfect absorber with that gap, a film's efficiency would be 3.0%.", "At photon energies where a polarisation has a negative ε₁ and an ε₂ under 0.05, it reflects light and hardly absorbs it, so its k counts as zero in the absorption, the onsets and the efficiency. That holds for a uniform film, and for these smeared lines, which have no far tails. Lines with tails could absorb much of that light, and so could a film of very fine grains, unless all three ε₁ are negative. Counting that k would raise the efficiency from 3.0 to 4.6%."]}, "run_times": {"this_property": ["HSE06 single point with band energies (30 atoms, 30 k-points, bands at 6 k-points): 18 s on 16 vCPUs (AMD EPYC).", "r²SCAN+rVV10 single point with independent-particle optics (30 atoms, 56 k-points, 28-point k-mesh for the optics, 146 bands, k·p interpolation between the k-points): 25 s on 16 vCPUs (AMD EPYC).", "r²SCAN+rVV10 single point with independent-particle optics (30 atoms, 56 k-points, 1 k-point for the optics, 41 empty bands): 16 s on 16 vCPUs (AMD EPYC).", "Together these used 16 vCPU-minutes."]}}